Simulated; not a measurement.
{"series": "β-Hydride elimination from OEt in Ti(OEt)Z3, in the gas", "what_changes": "the ligand Z, which stays", "about": "These values are gathered from the members' own records, and the series may have further members that aren't given here. A pair of members is compared in the methods that have both. The methods disagree on it if two put it in opposite orders, each by more than any stated margin, and it's otherwise too close to tell if one is within that margin. Signs are counted likewise. A percentage is null where the mean size is within the margin. Agreement between methods doesn't show that they're right.", "quantities": [{"quantity": "the reaction's enthalpy at 298 K, in kJ/mol", "methods_and_checks": ["Single points, in Gaussian bases, on PBE0-D3(BJ) structures, with shared vibrational and spin–orbit terms. CCSD(T) is in a triple-zeta basis, with MP2's correction to quadruple zeta. A member may never have been made. The check that follows covers only the members that are marked as within it. On 16 measured enthalpies of reductive elimination (of H2, CH4, SiH4 or a halogen, mostly from groups 13 and 14), ωB97M-V is off by a mean of 11 kJ/mol (3.7%), and passes the marks that were set beforehand."], "members": [{"member": "TiCl3(OEt) (Z = Cl)", "ωB97M-V": 244.3, "PBE0-D3(BJ)": 261.2, "r²SCAN-D4": 266.3, "ωB97M(2)": 261.2, "CCSD(T)": 258.8}, {"member": "Ti(NMe2)3(OEt) (Z = NMe2, dimethylamido)", "ωB97M-V": 217.8, "PBE0-D3(BJ)": 229.6, "r²SCAN-D4": 230.7, "ωB97M(2)": 224.0, "CCSD(T)": 227.3}, {"member": "Ti(OMe)3(OEt) (Z = OMe, methoxo)", "ωB97M-V": 202.8, "PBE0-D3(BJ)": 216.3, "r²SCAN-D4": 220.5, "ωB97M(2)": 209.6, "CCSD(T)": 212.0}, {"member": "Ti(OEt)4 (Z = OEt, ethoxo)", "ωB97M-V": 202.4, "PBE0-D3(BJ)": 215.9, "r²SCAN-D4": 218.5, "ωB97M(2)": 208.8, "CCSD(T)": 212.1}], "agreement": {"margin": 4.0, "all methods": {"on_each_member's_sign": {"agree": 4, "disagree": 0}, "on_each_pair's_order": {"agree": 5, "disagree": 0, "too_close_to_tell": 1}}, "PBE0-D3(BJ) against ωB97M-V": {"on_each_member's_sign": {"agree": 4, "disagree": 0}, "on_each_pair's_order": {"agree": 5, "disagree": 0, "too_close_to_tell": 1}, "mean_difference": 13.9, "mean_absolute_difference_as_percent_of_the_mean_size": 6.4, "mean_absolute_difference_in_changes_between_members_as_percent_of_their_mean_size": 10.9}, "r²SCAN-D4 against ωB97M-V": {"on_each_member's_sign": {"agree": 4, "disagree": 0}, "on_each_pair's_order": {"agree": 5, "disagree": 0, "too_close_to_tell": 1}, "mean_difference": 17.2, "mean_absolute_difference_as_percent_of_the_mean_size": 7.9, "mean_absolute_difference_in_changes_between_members_as_percent_of_their_mean_size": 20.5}, "ωB97M(2) against ωB97M-V": {"on_each_member's_sign": {"agree": 4, "disagree": 0}, "on_each_pair's_order": {"agree": 5, "disagree": 0, "too_close_to_tell": 1}, "mean_difference": 9.07, "mean_absolute_difference_as_percent_of_the_mean_size": 4.2, "mean_absolute_difference_in_changes_between_members_as_percent_of_their_mean_size": 23.1}, "CCSD(T) against ωB97M-V": {"on_each_member's_sign": {"agree": 4, "disagree": 0}, "on_each_pair's_order": {"agree": 5, "disagree": 0, "too_close_to_tell": 1}, "mean_difference": 10.7, "mean_absolute_difference_as_percent_of_the_mean_size": 4.9, "mean_absolute_difference_in_changes_between_members_as_percent_of_their_mean_size": 11.4}}}, {"quantity": "the saddle point's enthalpy over the separate reactants at 298 K, in kJ/mol", "methods_and_checks": ["Single points, in Gaussian bases, on PBE0-D3(BJ) structures, with shared vibrational and spin–orbit terms. CCSD(T) is in a triple-zeta basis, with MP2's correction to quadruple zeta. A member may never have been made. The check that follows covers only the members that are marked as within it. A check on 9 measured activation energies (of β-hydride elimination from alkyls of B, Al and Ga, and of the decay of SiH4, Si2H6 and GeH4) missed its marks, as only 5 gave a saddle in PBE0. With ωB97M-V added for such saddles, 9 of the same cases give one, and ωB97M-V is off by a mean of 10 kJ/mol (6.3%), and most on Si2H6, whose saddle lies under its products. Its changes between like molecules are 83% off, and too few are clear for a verdict."], "members": [{"member": "TiCl3(OEt) (Z = Cl)", "note": "In enthalpy the saddle lies below the separate products, so parting those takes more than this barrier.", "ωB97M-V": 220.5, "PBE0-D3(BJ)": 231.9, "r²SCAN-D4": 231.0, "ωB97M(2)": 233.6, "CCSD(T)": 231.5}, {"member": "Ti(NMe2)3(OEt) (Z = NMe2, dimethylamido)", "ωB97M-V": 219.1, "PBE0-D3(BJ)": 224.7, "r²SCAN-D4": 221.2, "ωB97M(2)": 221.4, "CCSD(T)": 223.4}, {"member": "Ti(OMe)3(OEt) (Z = OMe, methoxo)", "note": "In enthalpy the saddle lies below the separate products, so parting those takes more than this barrier.", "ωB97M-V": 198.2, "PBE0-D3(BJ)": 208.7, "r²SCAN-D4": 203.3, "ωB97M(2)": 203.2, "CCSD(T)": 204.4}, {"member": "Ti(OEt)4 (Z = OEt, ethoxo)", "note": "In enthalpy the saddle lies below the separate products, so parting those takes more than this barrier.", "ωB97M-V": 199.3, "PBE0-D3(BJ)": 210.2, "r²SCAN-D4": 203.6, "ωB97M(2)": 203.6, "CCSD(T)": 205.7}], "agreement": {"margin": 4.0, "all methods": {"on_each_member's_sign": {"agree": 4, "disagree": 0}, "on_each_pair's_order": {"agree": 4, "disagree": 0, "too_close_to_tell": 2}}, "PBE0-D3(BJ) against ωB97M-V": {"on_each_member's_sign": {"agree": 4, "disagree": 0}, "on_each_pair's_order": {"agree": 4, "disagree": 0, "too_close_to_tell": 2}, "mean_difference": 9.6, "mean_absolute_difference_as_percent_of_the_mean_size": 4.6, "mean_absolute_difference_in_changes_between_members_as_percent_of_their_mean_size": 20.5}, "r²SCAN-D4 against ωB97M-V": {"on_each_member's_sign": {"agree": 4, "disagree": 0}, "on_each_pair's_order": {"agree": 4, "disagree": 0, "too_close_to_tell": 2}, "mean_difference": 5.5, "mean_absolute_difference_as_percent_of_the_mean_size": 2.6, "mean_absolute_difference_in_changes_between_members_as_percent_of_their_mean_size": 30.0}, "ωB97M(2) against ωB97M-V": {"on_each_member's_sign": {"agree": 4, "disagree": 0}, "on_each_pair's_order": {"agree": 4, "disagree": 0, "too_close_to_tell": 2}, "mean_difference": 6.17, "mean_absolute_difference_as_percent_of_the_mean_size": 3.0, "mean_absolute_difference_in_changes_between_members_as_percent_of_their_mean_size": 38.2}, "CCSD(T) against ωB97M-V": {"on_each_member's_sign": {"agree": 4, "disagree": 0}, "on_each_pair's_order": {"agree": 4, "disagree": 0, "too_close_to_tell": 2}, "mean_difference": 6.98, "mean_absolute_difference_as_percent_of_the_mean_size": 3.3, "mean_absolute_difference_in_changes_between_members_as_percent_of_their_mean_size": 23.4}}}]}